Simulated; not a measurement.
{"formula": "Sb(SeO3)2", "space_group": "R3", "property": "Bader charges", "method": {"name": "r²SCAN+rVV10, with Bader's analysis of the density", "program": "our DFT code", "known_error": "In our tests on over 100 crystals, our DFT code's and VASP's mean charges of an element differed by 0.01 e in the median, and by about 0.3 e at most, in perchlorates, where our DFT code's match a calculation with all the electrons."}, "notes": ["A Bader charge is not an oxidation state: in a salt it's usually smaller, and in an alloy it also counts how the atoms share the space.", "Our own script averages the atoms' charges, and gives any maximum of the density on a bond between two like atoms of a non-metal or metalloid to those atoms.", "Electrons between the atoms, as in an electride, count as an atom's unless the density has a maximum there.", "The values leave out spin–orbit coupling."], "values": {"mean_charges_e": {"Sb": 2.61, "Se": 2.06, "O": -1.12}, "mean_basin_volumes_Å3": {"Sb": 12.0, "Se": 15.5, "O": 15.0}}, "structure": {"cell": {"a": 4.98, "c": 18.724}, "sites": [["Sb", "3a", 0, 0, 0], ["Se", "3a", 0, 0, 0.2253], ["Se", "3a", 0, 0, 0.4419], ["O", "9b", 0.028, 0.6807, 0.9302], ["O", "9b", 0.0287, 0.3475, 0.0701]], "relaxed_in": "r²SCAN+rVV10", "starting_structure": "a calculated one from the Alexandria database"}, "ground_state": {"method": "r²SCAN+rVV10", "program": "our DFT code", "energy_above_hull_meV_per_atom": 127, "magnetic_order": "none"}, "run_times": {"this_property": ["Our DFT code, r²SCAN+rVV10 single point with Bader charges (9 atoms, 700 k-points): 11 s on 16 vCPUs (AMD EPYC)."]}}